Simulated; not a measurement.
{"series": "W in place of Al at the grain boundaries of IrAl (CsCl type)", "what_changes": "the boundary", "about": "These values are gathered from the members' own records, and the series may have further members that aren't given here. A pair of members is compared in the methods that have both. The methods disagree on it if two put it in opposite orders, each by more than any stated margin, and it's otherwise too close to tell if one is within that margin. Signs are counted likewise. A percentage is null where the mean size is within the margin. Agreement between methods doesn't show that they're right.", "quantities": [{"quantity": "segregation energy, in eV: the guest's lowest form at the boundary less its lowest in the bulk, so negative where it's bound", "methods_and_checks": ["r²SCAN relaxations, from a learned potential's search, with the other methods as single points on those structures, scaled to their own lattices. They're at 0 K, with one guest in a small periodic cell. A guest is kept to its named sort of site, in the bulk too, though it may prefer another. In our tests on 6 cases in conducting compounds, twice the area moved the lowest segregation energy by 0.03 eV on average (3% of the mean size, and at most 0.05 eV), and the change in the work of separation by 0.02 eV on average (2% of the mean size, and at most 0.03 eV). Harder searches on other potentials found a form over 0.05 eV lower, in the bulk or at the boundary, in 1 of 20 random cases, and on the faces in 1 of 20. The wider cells were of NiAl, RuAl and TiN, the searches were in those, ZrN and TaN, and neither had a silicide or an antisite. Too few measurements could be compared to pass or fail our segregation energies in conducting compounds. Against the only one, a loosely measured free energy in NiAl, r²SCAN bound the guest too strongly, by 438% of the measured size."], "members": [{"member": "Σ3 (112)[1-10] symmetric tilt boundary", "r²SCAN": -1.53, "PBEsol": -1.46, "RPBE": -1.34}, {"member": "Σ5 (310)[001] symmetric tilt boundary", "r²SCAN": -2.44, "PBEsol": -2.26, "RPBE": -2.04}, {"member": "Σ3 (111)[1-10] symmetric tilt boundary", "r²SCAN": -2.98, "PBEsol": -2.77, "RPBE": -2.54}], "agreement": {"margin": 0.05, "all methods": {"on_each_member's_sign": {"agree": 3, "disagree": 0}, "on_each_pair's_order": {"agree": 3, "disagree": 0}}, "PBEsol against r²SCAN": {"on_each_member's_sign": {"agree": 3, "disagree": 0}, "on_each_pair's_order": {"agree": 3, "disagree": 0}, "mean_difference": 0.153, "mean_absolute_difference_as_percent_of_the_mean_size": 6.6, "mean_absolute_difference_in_changes_between_members_as_percent_of_their_mean_size": 9.7}, "RPBE against r²SCAN": {"on_each_member's_sign": {"agree": 3, "disagree": 0}, "on_each_pair's_order": {"agree": 3, "disagree": 0}, "mean_difference": 0.343, "mean_absolute_difference_as_percent_of_the_mean_size": 14.8, "mean_absolute_difference_in_changes_between_members_as_percent_of_their_mean_size": 17.2}}}, {"quantity": "change in the ideal work of separation, in eV for each guest, when the boundary is parted into two free faces, with the guest in its lowest form on or just under either face", "methods_and_checks": ["r²SCAN relaxations, from a learned potential's search, with the other methods as single points on those structures, scaled to their own lattices. They're at 0 K, with one guest in a small periodic cell. A guest is kept to its named sort of site, in the bulk too, though it may prefer another. In our tests on 6 cases in conducting compounds, twice the area moved the lowest segregation energy by 0.03 eV on average (3% of the mean size, and at most 0.05 eV), and the change in the work of separation by 0.02 eV on average (2% of the mean size, and at most 0.03 eV). Harder searches on other potentials found a form over 0.05 eV lower, in the bulk or at the boundary, in 1 of 20 random cases, and on the faces in 1 of 20. The wider cells were of NiAl, RuAl and TiN, the searches were in those, ZrN and TaN, and neither had a silicide or an antisite. Too few measurements could be compared to pass or fail our changes to cohesion in conducting compounds. r²SCAN had the right sign for 0 of 2 guests that mechanical tests find to strengthen NiAl's boundaries, or for 2 of 2 with the guest left where the cut finds it. No other compound was checked."], "members": [{"member": "Σ3 (112)[1-10] symmetric tilt boundary", "r²SCAN": -1.2, "PBEsol": -1.06, "RPBE": -1.01}, {"member": "Σ5 (310)[001] symmetric tilt boundary", "r²SCAN": 0.18, "PBEsol": 0.13, "RPBE": 0.08}, {"member": "Σ3 (111)[1-10] symmetric tilt boundary", "note": "So its faces are metastable, and the value of a guest that disturbs them is unsure by up to about 0.3 eV.", "r²SCAN": 0.25, "PBEsol": 0.3, "RPBE": 0.24}], "agreement": {"margin": 0.05, "all methods": {"on_each_member's_sign": {"agree": 3, "disagree": 0}, "on_each_pair's_order": {"agree": 3, "disagree": 0}}, "PBEsol against r²SCAN": {"on_each_member's_sign": {"agree": 3, "disagree": 0}, "on_each_pair's_order": {"agree": 3, "disagree": 0}, "mean_difference": 0.0467, "mean_absolute_difference_as_percent_of_the_mean_size": 14.7, "mean_absolute_difference_in_changes_between_members_as_percent_of_their_mean_size": 13.1}, "RPBE against r²SCAN": {"on_each_member's_sign": {"agree": 3, "disagree": 0}, "on_each_pair's_order": {"agree": 3, "disagree": 0}, "mean_difference": 0.0267, "mean_absolute_difference_as_percent_of_the_mean_size": 18.4, "mean_absolute_difference_in_changes_between_members_as_percent_of_their_mean_size": 20.0}}}]}